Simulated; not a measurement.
{"formula": "La2MgGaS5", "space_group": "Cmc2_1", "property": "band gap", "method": {"name": "HSE06, without phonons or spin–orbit coupling", "program": "dft", "known_error": "In our tests HSE06 closed several narrow gaps, of up to 0.3 eV, and an optical one of 0.75 eV. A zero can also be false where the real crystal has a lower symmetry."}, "notes": ["The calculation keeps the crystal's symmetry, so it could miss a gap that needs orbitals or charges to order, or atoms to pair."], "values": {"band_gap_eV": 0.0}, "structure": {"cell": {"a": 3.963, "b": 16.922, "c": 11.741}, "sites": [["La", "4a", 0, 0.1187, 0], ["La", "4a", 0, 0.1341, 0.3648], ["Mg", "4a", 0, 0.2062, 0.6606], ["Ga", "4a", 0, 0.4431, 0.2323], ["S", "4a", 0, 0.0463, 0.6336], ["S", "4a", 0, 0.2909, 0.015], ["S", "4a", 0, 0.3155, 0.312], ["S", "4a", 0, 0.3541, 0.6792], ["S", "4a", 0, 0.4963, 0.905]], "relaxed_in": "r²SCAN", "starting_structure": "a calculated one from the Alexandria database"}, "ground_state": {"method": "r²SCAN", "program": "dft", "energy_above_hull_meV_per_atom": 107, "band_gap_eV": 0.0, "magnetic_order": "none"}, "run_times": {"this_property": ["HSE06 single point with band energies (18 atoms, 60 k-points, bands at 10 k-points): 33 s on 32 vCPUs (AMD EPYC)."]}}